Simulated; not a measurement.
{"what": "The passage of one Ta atom through monolayer h-BN with a four-atom hole (one N and its three neighbours) whose 6 rim atoms each carry one H.", "series": ["Metals through monolayer h-BN with a four-atom hole (one N and its three neighbours) whose 6 rim atoms each carry one H (the metal changes)", "Ta through openings in monolayer h-BN (the opening changes)"], "method": "Plane-wave PAW DFT in our DFT code, with a smooth cutoff about 510 eV, Gaussian smearing of 0.01 eV, a dipole correction and a search for lower electronic states at each minimum and top. Structures, and every value that names no other method, are from r²SCAN+rVV10 on Γ alone, at its own lattice constant. The values of HSE06+rVV10, rev-vdW-DF2, RPBE are single points at those structures, and not their own minima or saddles. HSE06's rVV10 has our DFT code's own fitted damping. RPBE has no dispersion. The periodic cell is neutral, with one guest, and the sheet free-standing, with no substrate, metal film or field. Energies are static, with no zero-point or thermal terms, and with collinear spin and no spin–orbit coupling.", "search": "The learned potential PET-MAD-S 1.6 proposed the structures: it dropped the atom on up to ten spots of each face (or of one, where they're alike) and put it at 16 random places in the sheet, all within 3.1 Å of the defect's middle, and relaxed 9 ways through, of which 3 had their minima relaxed in DFT. The minima and tops given here were then relaxed in r²SCAN+rVV10, with every atom free and the cell fixed, the tops by a climbing elastic band. The atom was also dropped into the widest channel in r²SCAN+rVV10 itself. The path is the lowest over all those hops, which may be joined through copies by symmetry. Hops that looked far lower than the highest weren't climbed. No path was tried on which the atom stays behind in place of one of the sheet's, so a lower route may exist.", "lab_check": "The barriers are unchecked, as we found no measured one for a metal's passage through a known opening. Against related measurements, mostly on supported sheets or bulk crystals, r²SCAN+rVV10 missed two of our marks. Taking a top under the free atom's energy plus 0.3 eV as passable, it gave 4 of 5 reported outcomes (3 of them inferred with DFT's help), but not the only one that was blocked, Au at bilayer silica. For K on graphene it gave a binding 46% (0.46 eV) stronger, and a height just over 7% lower, than those on graphite, against marks of 25% and 7%. It met our marks on 6 bond lengths in graphene's holes (1.2% off on average; 4 are EXAFS fits of N-doped carbon powders) and on adatoms' sites and magnetism (5 of 6 right, but not Co's site).", "known_errors": "The search can miss a lower path or minimum. A second one, with other random starts and twice the effort, moved 5 of 58 random cases' barriers by over 0.1 eV: one down by 0.4 eV (53%), and four up by 8 to 14%. Another learned potential led DFT to a barrier over 0.1 eV lower in 2 of 27 (by 4 to 5%), and to such a deeper minimum in 1 of 28 (by 7% of its binding). Cells about twice as large moved 10 barriers by 0.05 eV on average (1.5% of their mean, but 45% of the smallest), and their binding energies by up to 7%, though the cases that depend most on the k-mesh weren't among them. In 4 cases VASP, on the same structures, differed by up to 0.02 eV in the barrier (at most 8%) and up to 0.13 eV in the binding energy (29% of that one).", "definitions": "A minimum counts if the guest has pulled none of the sheet's atoms from its place and lies within 3.9 Å of the defect's axis, or else only where no other was found. A landing is the lowest such one that an atom dropped from that side relaxed into, which can lie within the sheet, or at which the proposed paths stopped at over 0.5 Å from the middle on that side, if the way from there has the same top. A barrier is the path's top over that landing, so it leaves out the energy to get away again afterwards. The binding energy is the free atom's and the empty sheet's, less that of the deepest minimum that counts, which needn't lie on the path. A height is over the sheet's middle plane, as that lies about the atom. The solid metal is bcc Ta.", "empty_sheet": {"cell": "B33N35H6", "unstrained_lattice_constant_A": 2.499, "faces_are_alike": true, "widest_straight_channel_radius_to_the_nuclei_A": 1.78, "buckling_A": 1.79, "cell_moment_muB": {"r²SCAN+rVV10": 0.0, "HSE06+rVV10": 0.0, "rev-vdW-DF2": 0.0, "RPBE": 0.0}, "highest_filled_and_lowest_empty_level_from_the_upper_vacuum_eV": {"r²SCAN+rVV10": [-5.99, -0.99], "HSE06+rVV10": [-6.55, -1.15]}, "about": "This is the lowest form that was found from starts near the plain cut. One whose atoms have hopped to other sites could be lower.", "largest_move_as_the_opening_relaxed_A": 1.51}, "free_atom_moment_muB": {"r²SCAN+rVV10": 3.0, "HSE06+rVV10": 3.0, "rev-vdW-DF2": 3.0, "RPBE": 3.0}, "energies": {"barrier_from_above_eV": {"r²SCAN+rVV10": 0.9, "HSE06+rVV10": 0.93, "rev-vdW-DF2": 0.71, "RPBE": 0.77}, "binding_energy_eV": {"r²SCAN+rVV10": 1.08, "HSE06+rVV10": 0.97, "rev-vdW-DF2": 1.04, "RPBE": 0.33}, "top_over_the_free_atom_eV": {"r²SCAN+rVV10": -0.17, "HSE06+rVV10": -0.04, "rev-vdW-DF2": -0.33, "RPBE": 0.44}, "deepest_minimum_over_the_solid_metal_eV": {"r²SCAN+rVV10": 7.23}, "top_over_the_solid_metal_eV": {"r²SCAN+rVV10": 8.13}, "deepest_minimum_over_an_adatom_on_the_perfect_sheet_eV": {"r²SCAN+rVV10": -0.27, "HSE06+rVV10": -0.28, "rev-vdW-DF2": -0.38, "RPBE": -0.23}, "top_over_an_adatom_on_the_perfect_sheet_eV": {"r²SCAN+rVV10": 0.63, "HSE06+rVV10": 0.64, "rev-vdW-DF2": 0.33, "RPBE": 0.54}}, "agreement": {"barrier_from_above": "The 4 functionals span 0.22 eV (24% of r²SCAN+rVV10's value), and agree on the sign.", "binding_energy": "The 4 functionals span 0.75 eV (69% of r²SCAN+rVV10's value), and agree on the sign.", "top_over_the_free_atom": "The 4 functionals span 0.77 eV (453% of r²SCAN+rVV10's value), and differ in sign."}, "rates": {"about": "log₁₀ of the passages a second of an atom at the upper landing, by Arrhenius's law with an assumed, and not calculated, attempt frequency of 10¹³ per second. It leaves out getting away on the far side, and the atom's leaving by easier ways.", "at_100_C": {"r²SCAN+rVV10": 0.8, "HSE06+rVV10": 0.4, "rev-vdW-DF2": 3.4, "RPBE": 2.6, "spread_in_decades": 3.0}, "at_400_C": {"r²SCAN+rVV10": 6.3, "HSE06+rVV10": 6.0, "rev-vdW-DF2": 7.7, "RPBE": 7.2, "spread_in_decades": 1.6}}, "landing_from_above": {"height_A": 1.54, "nearest_neighbours_A": {"N": [2.2, 2.27], "B": [2.27, 2.58]}, "guest_hirshfeld_moment_muB": 2.49, "guest_bader_charge_e": 0.54, "largest_move_of_a_sheet_atom_A": 1.66, "cell_moment_muB": {"r²SCAN+rVV10": 3.0, "HSE06+rVV10": 3.0, "rev-vdW-DF2": 3.0, "RPBE": 3.0}, "highest_filled_and_lowest_empty_level_from_the_upper_vacuum_eV": {"r²SCAN+rVV10": [-3.88, -2.47], "HSE06+rVV10": [-4.17, -2.29]}}, "top_of_the_path": {"height_A": -0.0, "nearest_neighbours_A": {"N": [2.11, 2.11]}, "guest_hirshfeld_moment_muB": 2.36, "guest_bader_charge_e": 0.49, "largest_move_of_a_sheet_atom_A": 1.42, "cell_moment_muB": {"r²SCAN+rVV10": 3.0, "HSE06+rVV10": 3.0, "rev-vdW-DF2": 3.0, "RPBE": 3.0}, "highest_filled_and_lowest_empty_level_from_the_upper_vacuum_eV": {"r²SCAN+rVV10": [-3.05, -1.8], "HSE06+rVV10": [-3.26, -1.63]}, "energy_of_bending_the_sheet_alone_eV": 2.0}, "lower_minimum_with_an_atom_of_the_sheet_out_of_its_place": {"under_the_deepest_that_counts_eV": 2.25, "height_A": 1.23, "from_the_axis_A": 1.32, "nearest_neighbours_A": {"H": [1.83], "N": [2.03, 2.3], "B": [2.58]}, "sheet_bonds_opened": ["H–N from 1.01 to 3.30 Å"]}, "path": {"about": "From above to below, in r²SCAN+rVV10. Energies count from the landing from above, and the images' include the smearing's entropy.", "steps": [{"minimum_eV": 0.0, "height_A": 1.54, "nearest_neighbours_A": {"N": [2.2, 2.27], "B": [2.27, 2.58]}}, {"hop": "climbed", "top_eV": 0.9, "images_height_A": [1.54, 1.32, 0.66, 0.45, 0.86, 0.62, -0.0, -0.7, -1.18], "images_eV": [0.0, 0.32, 0.78, 0.71, 0.65, 0.59, 0.9, 0.59, 0.62], "images_cell_moment_muB": [3.0, 3.0, 3.0, 3.0, 3.0, 3.0, 3.0, 3.0, 3.0], "its_dips_relaxed": [{"minimum_eV": 0.59, "height_A": 0.64, "nearest_neighbours_A": {"N": [2.11, 2.2], "B": [2.35, 2.46]}}]}, {"minimum_eV": 0.62, "height_A": -1.18, "nearest_neighbours_A": {"H": [2.13], "N": [2.19, 2.32], "B": [2.45, 2.72]}}, {"hop": "climbed", "top_eV": 0.79, "images_height_A": [-1.18, -0.79, -0.43, -0.56, -1.05, -1.48, -1.54], "images_eV": [0.62, 0.67, 0.71, 0.79, 0.59, 0.07, 0.0], "images_cell_moment_muB": [3.0, 3.0, 3.0, 3.0, 3.0, 3.0, 3.0]}, {"minimum_eV": 0.0, "height_A": -1.54, "nearest_neighbours_A": {"N": [2.2, 2.27], "B": [2.27, 2.58]}}], "crosses_this_far_from_the_axis_A": 1.2, "higher_paths_tops_eV": [0.93]}, "structures": {"about": "Cartesian positions in Å, from r²SCAN+rVV10, of the guest and of 24 of the sheet's atoms about its way.", "cell": [[14.996, 0.0, 0.0], [-7.498, 12.987, 0.0], [0.0, 0.0, 14.0]], "empty": ["B -2.49 2.89 -0.25", "N -1.26 2.27 -0.64", "B 1.25 -3.62 0.19", "N 1.32 -2.20 0.01", "N 2.57 -0.04 -0.01", "B 0.00 2.96 -0.64", "N 1.26 2.33 -0.90", "N 0.00 4.36 -0.31", "B 2.54 -1.47 0.00", "B 3.76 0.72 -0.18", "B 2.51 2.92 -0.52", "N -3.78 -2.18 0.30", "B -3.75 0.71 0.24", "N -2.59 -0.04 0.63", "N -3.72 2.15 -0.01", "B -1.27 -3.64 0.52", "B -2.57 -1.48 0.64", "N -1.39 -2.25 0.89", "H -0.58 -1.79 1.28", "H -1.76 0.47 0.88", "H -1.28 1.29 -0.89", "H 1.27 1.40 -1.28", "H 1.71 0.46 0.17", "H 0.46 -1.71 -0.17"], "landing_from_above": ["Ta 1.78 1.14 1.02", "B -2.52 2.90 -0.07", "N -1.30 2.29 -0.50", "B 1.25 -3.64 -0.07", "N 1.33 -2.26 -0.48", "N 2.58 -0.09 -0.71", "B -0.05 2.96 -0.45", "N 1.20 2.26 -0.78", "N -0.01 4.35 -0.10", "B 2.55 -1.52 -0.42", "B 3.82 0.71 -0.50", "B 2.46 2.90 -0.23", "N -3.77 -2.18 0.37", "B -3.76 0.72 0.37", "N -2.58 -0.04 0.70", "N -3.74 2.16 0.16", "B -1.26 -3.61 0.38", "B -2.54 -1.47 0.62", "N -1.33 -2.22 0.71", "H -0.49 -1.73 0.99", "H -1.74 0.45 0.98", "H -1.31 1.31 -0.73", "H 1.20 1.81 -1.70", "H 1.96 0.20 -1.46", "H 0.48 -1.77 -0.68"], "top_of_the_path": ["Ta -1.00 0.58 0.00", "B -2.47 2.90 -0.27", "N -1.31 2.36 -1.09", "B 1.27 -3.62 0.27", "N 1.34 -2.21 0.09", "N 2.59 -0.06 -0.08", "B 0.00 3.01 -0.81", "N 1.26 2.34 -1.04", "N 0.02 4.36 -0.34", "B 2.56 -1.48 0.00", "B 3.77 0.71 -0.26", "B 2.52 2.91 -0.60", "N -3.76 -2.20 0.34", "B -3.74 0.69 0.27", "N -2.70 -0.04 1.09", "N -3.68 2.13 0.00", "B -1.26 -3.64 0.60", "B -2.60 -1.51 0.81", "N -1.40 -2.26 1.05", "H -0.61 -1.82 1.50", "H -2.54 0.30 2.05", "H -1.53 2.05 -2.05", "H 1.28 1.44 -1.50", "H 1.71 0.41 0.13", "H 0.50 -1.69 -0.12"]}, "run_times": ["relaxation with r²SCAN+rVV10 in our DFT code (2 atoms): 4 s on 8 vCPUs (AMD EPYC).", "starting structures, relaxed by the learned potential PET-MAD-S 1.6 (74 atoms): 88 s on 4 vCPUs (AMD EPYC).", "r²SCAN+rVV10 relaxations in our DFT code, with searches for lower electronic states, 24 runs (74 to 75 atoms): 35 to 982 s each on 16 vCPUs (AMD EPYC, AMD EPYC 9755, Intel Xeon).", "a search for resting places and paths, by the learned potential PET-MAD-S 1.6 (75 atoms): 1,114 s on 8 vCPUs (Intel Xeon).", "r²SCAN+rVV10 climbing elastic band in our DFT code, with a search for lower electronic states at its top, 6 runs (75 atoms): 1,022 to 2,312 s each on 16 vCPUs (AMD EPYC, Intel Xeon).", "single points in our DFT code, with searches for lower electronic states, by r²SCAN+rVV10, rev-vdW-DF2, RPBE, 4 runs (1 to 75 atoms): 43 to 177 s each on 16 vCPUs (AMD EPYC).", "HSE06+rVV10 single point in our DFT code, started from r²SCAN+rVV10's, with searches for lower electronic states, 2 runs (75 atoms): 26 s each on one H100.", "single points in our DFT code, with searches for lower electronic states, by r²SCAN+rVV10 (74 atoms): 42 s on 16 vCPUs (Intel Xeon).", "HSE06+rVV10 single point in our DFT code, started from r²SCAN+rVV10's, with searches for lower electronic states, 2 runs (1 to 74 atoms): 21 to 24 s each on one H200.", "r²SCAN+rVV10 relaxation of the solid metal in our DFT code (1 atoms): 22 s on 8 vCPUs (AMD EPYC)."]}